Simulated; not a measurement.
{"formula": "VNiPd2As2", "space_group": "Pmc2_1", "property": "Bader charges", "method": {"name": "r²SCAN, with Bader's analysis of the density", "program": "our DFT code", "known_error": "In our tests on over 100 crystals, our DFT code's and VASP's mean charges of an element differed by 0.01 e in the median, and by about 0.3 e at most, in perchlorates, where our DFT code's match a calculation with all the electrons."}, "notes": ["Sites are numbered by element in the order of the structure's list, and are given only where an element's atoms differ by 0.05 e or more.", "A Bader charge is not an oxidation state: in a salt it's usually smaller, and in an alloy it also counts how the atoms share the space.", "Our own script averages the atoms' charges, and gives any maximum of the density on a bond between two like atoms of a non-metal or metalloid to those atoms.", "Electrons between the atoms, as in an electride, count as an atom's unless the density has a maximum there.", "The remaining notes are on the crystal's structure and ground state.", "r²SCAN can give a metal moments that are too large, or that the real one lacks, and can choose the wrong order."], "structure": {"cell": {"a": 3.746, "b": 7.451, "c": 6.294}, "sites": [["V", "2a", 0, 0.0623, 0], ["Ni", "2b", 0.5, 0.1771, 0.3289], ["Pd", "2a", 0, 0.3422, 0.6092], ["Pd", "2b", 0.5, 0.3769, 0.95], ["As", "2a", 0, 0.3464, 0.2228], ["As", "2b", 0.5, 0.1124, 0.6993]], "relaxed_in": "r²SCAN", "starting_structure": "a calculated one from the Alexandria database"}, "values": {"mean_charges_e": {"V": 1.16, "Ni": -0.02, "Pd": -0.13, "As": -0.44}, "charges_of_unlike_sites_e": {"Pd1": -0.16, "Pd2": -0.1, "As1": -0.18, "As2": -0.69}, "mean_basin_volumes_Å3": {"V": 10.8, "Ni": 11.7, "Pd": 16.3, "As": 16.4}}, "ground_state": {"method": "r²SCAN", "program": "our DFT code", "energy_above_hull_meV_per_atom": 37, "magnetic_order": "antiferromagnetic"}, "run_times": {"this_property": ["Our DFT code, r²SCAN single point with Bader charges (24 atoms, 256 k-points, spin-polarised): 4.1 min on 16 vCPUs (Intel Xeon)."]}}